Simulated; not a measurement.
{"material": "amorphous Sb₂₂Ge₂₁As₁₉Se₃₈", "nominal_atomic_percent": {"As": 19.0, "Ge": 21.0, "Sb": 22.0, "Se": 38.0}, "how_its_cells_were_made": "A learned potential (a NEP) cooled 6 melts of about 100 atoms (starting temperature 1200 K) at 0.7 K/ps, under 0.3 GPa, and another, PET-MAD, annealed them. VASP, in r²SCAN+rVV10 without spin, then relaxed each glass's atoms and volume at 0 K. The melts were cooled under a load, which was chosen to bring six trial glasses near their measured densities. So fast a quench leaves more disorder than a real glass has, and the composition may really crystallise or unmix.", "cells": 6, "density": {"method": "The volume that VASP's r²SCAN+rVV10 gave after the learned potential's quench.", "known_error": "It was about 4% under the measured density in 32 chalcogenide glasses and films.", "g_per_cm3": 5.02}, "thermal_conductivity": {"method": "Calculated by the harmonic theory of Allen and Feldman, in r²SCAN+rVV10 without spin, by our plane-wave PAW DFT code. That relaxed each cell's atoms again at its volume, to 0.003 eV/Å, and found its force constants by perturbation theory, at 300 eV and Γ. They were interpolated to 4×4×4 wavevectors, with the long-ranged forces of the Born charges. Those forces are left out in cells 5 and 6, and the levels there are smeared by 0.05 eV. A mode's diffusivity sums its couplings to the others by the heat flux, and we gave that sum's delta function a Gaussian's standard deviation of 0.38 to 0.41 meV, which is four spacings of the lower half of the modes. The modes have Bose–Einstein statistics, and the structure is frozen at every temperature. Anharmonicity, the long free paths of sound waves, any electrons' heat and a film's interfaces are left out.", "known_error": "It usually reads low, and it failed its check on changes. For about 35 chalcogenide glasses and films at room temperature, it gave a median of about 0.75 of the measured value, and 0.6 to 1.15 for eight in ten. Most bulk selenides read about 0.7, as did Ge₂Sb₂Te₅, the best-measured film, while one laboratory's films and two Te-rich glasses mostly read high. It followed the changes among bulk Ge–Ga–Se glasses, but among like tellurides it did worse than assuming none. Other temperatures are unchecked, and many such glasses soften or crystallise below 600 K.", "numerical_tests": "In tests on about ten chalcogenide cells, another k-point moved the value at 300 K by up to 4%, and the recommended 500 eV by about 1% at most. Leaving out the Born charges' forces lowered it by 2 to 6%. VASP's force constants, with our own sum, gave 7% more in one cell. Twice the atoms moved GeSe₂'s by −1 ± 3%.", "at_300_k_w_per_m_k": 0.16, "its_standard_error_over_the_cells": 0.002, "by_cell_at_300_k_w_per_m_k": {"1": 0.165, "2": 0.159, "3": 0.164, "4": 0.162, "5": 0.161, "6": 0.151}, "thermal_diffusivity_at_300_k_mm2_per_s": 0.116, "by_temperature_w_per_m_k": {"100 K": 0.146, "150 K": 0.154, "200 K": 0.158, "250 K": 0.159, "300 K": 0.16, "400 K": 0.161, "500 K": 0.162, "600 K": 0.162}, "notes_on_the_results": {"cautions": ["Cell 6: Its response to a field was very uneven, or off by over 10% by the program's estimate, so it was run again without the field."]}}, "minimum_thermal_conductivity": {"method": "Cahill and Pohl's formula, for comparison, with the speeds of sound from Voigt's averages of VASP's r²SCAN+rVV10 elastic constants. For those a learned potential proposed how the ions follow a strain.", "known_error": "It reads high. For about 35 chalcogenides, the value at 300 K was a median 1.3 times the measured one, and 1.1 to 2.1 for eight in ten. Such cells' Young's moduli average about 14% under the measured ones, so the speeds are probably a little low.", "longitudinal_and_transverse_speeds_km_per_s": [2.59, 1.43], "at_300_k_w_per_m_k": 0.32, "at_high_temperature_w_per_m_k": 0.32}, "thermodynamics": {"method": "Our harmonic sums over the same r²SCAN+rVV10 modes of our DFT code, at constant volume.", "known_error": "They weren't checked against measurements. They leave out anharmonicity, expansion, the glass transition and the configurational entropy.", "heat_capacity_j_per_g_k": {"100 K": 0.207, "150 K": 0.244, "200 K": 0.262, "250 K": 0.271, "300 K": 0.276, "400 K": 0.282, "500 K": 0.284, "600 K": 0.286}, "vibrational_entropy_at_300_k_j_per_k_and_mole_of_atoms": 41.5, "zero_point_energy_mev_per_atom": 25.3}, "vibrations": {"method": "Our sums over the same harmonic r²SCAN+rVV10 modes and Allen–Feldman diffusivities of our DFT code, with the cells pooled. A participation ratio is 1 where all atoms share a mode's energy equally.", "known_error": "They weren't checked against measurements. In four cells of various glasses, VASP's wavenumbers agreed within about 5 cm⁻¹ (root mean square). So small a cell describes the lowest band poorly, and overstates a localised mode's participation ratio.", "columns": ["per cent of the modes", "their mean diffusivity in mm²/s", "per cent of the conductivity at 300 K", "their mean participation ratio at Γ", "per cent of the infrared intensity at Γ, by the Born charges of cells 1, 2, 3 and 4"], "by_wavenumber_per_cm": {"0 to 20": [1.9, 0.534, 9.0, 0.32, 0.3], "20 to 40": [7.8, 0.317, 22.5, 0.44, 2.1], "40 to 60": [10.7, 0.227, 21.9, 0.45, 3.9], "60 to 80": [11.5, 0.171, 17.6, 0.47, 4.4], "80 to 100": [10.6, 0.123, 11.7, 0.43, 7.0], "100 to 120": [7.8, 0.089, 6.1, 0.37, 5.8], "120 to 140": [4.9, 0.048, 2.1, 0.22, 7.3], "140 to 160": [4.8, 0.034, 1.4, 0.16, 6.1], "160 to 180": [6.3, 0.033, 1.8, 0.15, 10.5], "180 to 200": [8.1, 0.036, 2.4, 0.18, 12.9], "200 to 220": [7.2, 0.027, 1.6, 0.15, 10.6], "220 to 240": [5.1, 0.014, 0.6, 0.08, 6.7], "240 to 260": [5.7, 0.014, 0.7, 0.09, 8.6], "260 to 280": [4.9, 0.012, 0.5, 0.07, 8.5], "280 to 300": [2.4, 0.006, 0.1, 0.04, 4.5], "300 to 320": [0.4, 0.002, 0.0, 0.04, 0.9]}}, "dielectric_response": {"method": "Perturbation theory in r²SCAN+rVV10 by our DFT code, on one shifted k-point, with the ions' part from the harmonic modes at Γ. One soft mode can dominate that part in a cell, so these are medians over cells 1, 2, 3 and 4.", "known_error": "These weren't checked against measurements, and defect levels in a quenched cell's gap can inflate them. In 99 chalcogenide cells the electronic constant was a median 6% above that of a method in VASP, and the static one 9%. In cells 1, 2, 3 and 4, the program warned that the k-points may be too few for this response.", "electronic_dielectric_constant": 13.6, "static_dielectric_constant": 23.7, "mean_born_charges_e": {"As": -0.4, "Ge": 2.11, "Sb": 1.75, "Se": -2.03}}, "run_times": ["r²SCAN+rVV10 relaxation, perturbation theory with a field and Allen–Feldman sums in our DFT code, 5 runs (98 to 102 atoms): 947 to 1,317 s each on 16 vCPUs (AMD EPYC).", "r²SCAN+rVV10 relaxation, perturbation theory and Allen–Feldman sums in our DFT code, 2 runs (98 to 102 atoms): 813 to 996 s each on 16 vCPUs (AMD EPYC)."]}